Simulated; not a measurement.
{"formula": "PdPtTe3", "space_group": "R-3", "property": "electric field gradients and quadrupole couplings", "method": {"name": "r²SCAN+rVV10", "program": "our DFT code", "known_error": "These runs use's own PAW data, which differ from the ground state's."}, "notes": ["The gradients are for atoms at rest. Vzz is the tensor's principal value of largest size. A coupling is the size of eQVzz/h, for the isotope's tabulated quadrupole moment Q (Stone, IAEA, INDC(NDS)-0833, 2021).", "Spin–orbit coupling is left out, which can move the gradients at and beside Pt and Te. In our tests it moved some heavy elements' by next to nothing, and Bi's in Bi₂Se₃ by over half.", "We haven't compared a gradient at Pt with measurement, so the known error doesn't cover it."], "caution": "Some of these results are doubtful; see the notes after them.", "values": {"sites": {"Pd": {"Vzz_1e21_V_per_m2": -0.03}, "Pt": {"Vzz_1e21_V_per_m2": 3.72, "asymmetry": 0.0, "Vzz_axis": "along c"}, "Te": {"Vzz_1e21_V_per_m2": -28.0, "asymmetry": 0.13}}}, "structure": {"cell": {"a": 6.915, "c": 17.88}, "sites": [["Pd", "6c", 0, 0, 0.1481], ["Pt", "6c", 0, 0, 0.3471], ["Te", "18f", 0.0056, 0.3056, 0.2499]], "relaxed_in": "r²SCAN+rVV10", "starting_structure": "a calculated one from the Alexandria database"}, "ground_state": {"method": "r²SCAN+rVV10", "program": "our DFT code", "energy_above_hull_meV_per_atom": 98, "magnetic_order": "none"}, "notes_on_the_results": {"notes": ["By Löwdin's projections in our DFT code, Pt's d orbitals hold 8.96 electrons, and dxy + dx²−y² − (dxz + dyz)/2 − dz² is −0.03, with z along the axis of Vzz. These counts move charge from anions to cations, so they compare only between sites with like neighbours, and to about 0.03 electron. A positive imbalance makes Vzz more positive, but uneven p orbitals, which aren't counted, often outweigh it.", "The gradient at Pd and Pt is what is left of large parts that cancel. In our repeats of gradients over 0.3 × 10²¹ V/m² that passed our other checks, our DFT code's and VASP's sizes differed by over a quarter at 3 of 36 sites of Pd.", "At Pd and Te, a coarser mesh of k-points may change the gradient by up to a quarter, or by 0.04 × 10²¹ V/m² where it is small.", "At Pd the asymmetry comes out as 0.00, and 105Pd's coupling and highest NQR line as 0.401 and 0.12 MHz. Only Vzz is given as a value, and it shows only that the gradient is near zero, since in a metal so small a one may be mostly the k-mesh's noise."]}, "run_times": {"this_property": ["Our DFT code, r²SCAN+rVV10 single point with electric field gradients (10 atoms, 12×12×12 k-mesh): 31 s on 16 vCPUs (Intel Xeon).", "Our DFT code, r²SCAN+rVV10 single point with electric field gradients on a coarser k-mesh as a check (10 atoms, 9×9×9 k-mesh): 2.1 min on 4 vCPUs (Intel Xeon).", "Our DFT code, r²SCAN+rVV10 single point (10 atoms, 7×7×7 k-mesh): 18 s on 16 vCPUs (Intel Xeon).", "Together these used 21 vCPU-minutes."]}}